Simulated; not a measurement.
{"formula": "SrSnS3", "space_group": "Pnma", "property": "point defect", "of": {"defect": "S on Sn's site"}, "method": {"name": "r²SCAN supercell at one k-point, searched from several starting structures in PBEsol, corrected for its size, and set against HSE06's band edges", "program": "VASP 6.6.1, with our DFT code for the band edges and the permittivity, and pydefect 0.10.1 for the correction"}, "notes": ["Charges from +2 to 0 were calculated, in a supercell of 80 atoms whose images lie 11.4 Å apart. There, at one mean-value k-point, away from Γ, VASP relaxed twelve defect structures with PBEsol, and then, with r²SCAN, the best at each charge that the defect held. A relaxation stops, often at its first step in the second functional, once it is predicted to gain under 4 meV more in the first or 8 meV in the second, and that gain is counted. One that runs out of steps may have up to 50 meV left. The size correction (after Kumagai and Oba) uses a static permittivity of 14 to 20 by axis.", "Only the nearest neighbours are listed, so longer bonds may be left out.", "The remaining notes are on the crystal's structure and ground state.", "The gap in r²SCAN is typically 20 to 30% too narrow, by our tests."], "caution": "Some of these results are doubtful; see the notes after them.", "structure": {"cell": {"a": 8.336, "b": 3.888, "c": 14.179}, "sites": [["Sr", "4c", 0.0754, 0.25, 0.1769], ["Sn", "4c", 0.3278, 0.25, 0.9422], ["S", "4c", 0.2039, 0.25, 0.785], ["S", "4c", 0.3472, 0.25, 0.5047], ["S", "4c", 0.4737, 0.25, 0.1043]], "relaxed_in": "r²SCAN", "starting_structure": "a calculated one from the Materials Project"}, "values": {"host_band_gap_eV": 1.61, "stable_charges": [2, 0], "further_charges_may_be_stable": true, "transition_levels": [{"charges": "+2/0", "above_valence_band_eV": 0.94, "below_conduction_band_eV": 0.67}], "formation_energy_with_fermi_level_at_valence_band_top_eV": {"+2": 0.18, "0": 2.05}, "formation_energy_with_fermi_level_in_mid_gap_eV": 1.79, "growth_for_these_energies": {"favours_the_defect": "most", "chemical_potentials_from_elements_at_0_K_eV": {"S": -0.16, "Sn": -1.16}, "in_equilibrium_with": ["solid SnS₂ from the Materials Project", "solid Sr₂SnS₄ (structure by analogy)", "solid Sr₂SnS₅ (structure by analogy)"]}, "opposite_growth": {"chemical_potentials_from_elements_at_0_K_eV": {"S": -0.49, "Sn": -0.48}, "in_equilibrium_with": ["solid SnS₂ from the Materials Project", "solid Sn₂S₃ from the Materials Project"], "adds_to_formation_energy_eV": 1.01}}, "ground_state": {"method": "r²SCAN", "program": "our DFT code", "energy_above_hull_meV_per_atom": 4, "magnetic_order": "none"}, "notes_on_the_results": {"notes": ["Aligned by the mean electrostatic potential, HSE06's valence-band top lies 0.36 eV below r²SCAN's, and its conduction-band bottom 0.12 eV above r²SCAN's, whose gap is 1.12 eV with the supercell's settings. These values leave out spin–orbit coupling, which hardly changes the ground state's gap. Unless it is said below, a deep level stays put while those edges move, so its depth changes by that edge's shift.", "The level (+2/0) takes more than one electron at once, but there the charge +1 lies 0.08 eV higher with its electron self-trapped (and its self-interaction taken out), so near that a negative U isn't shown.", "At a charge of +2, it has 2 S at 2.07 Å, where Sn had 6 S at 2.46 to 2.64 Å (of which 4 S are now 3.14 to 3.58 Å away), and lies 0.6 Å off the site, and 4 S atoms have moved 0.6 to 0.7 Å off their sites, and two S have formed a bond of 2.08 Å. At a charge of 0, it has 3 S at 2.10 to 2.24 Å, where Sn had 6 S at 2.46 to 2.64 Å (of which 3 S are now 2.90 to 3.01 Å away), and lies 0.3 Å off the site.", "These energies put the crystal 4 meV per atom above its competing phases of other formulas, which is within the functional's error, so it is taken as level with them, which narrows the chemical potentials' range or fixes them.", "The following capture's numbers are only for information, and aren't settled, since one of its two states is never stable. At a charge of +1 the defect can capture a hole from the valence-band top, which frees 1.01 eV. The atoms then move, by 4.5 amu^½ Å in mass-weighted distance, and give 0.57 eV to phonons, so the emission peaks at 0.44 eV. Of that relaxation, 0.12 eV is the correction for the cell's size, mostly for the ions' polarisation beyond it. The motion and its forces are only those within the cell. By the forces that set off that motion, the phonons' mean energy is 22 meV, and so the Huang–Rhys factor is 26. That makes the band 0.27 eV wide at half its height in the cold, and 0.42 eV at 300 K. The two states' parabolas cross 0.08 eV up, which is the classical barrier to capture without light. Any error in HSE06's gap passes into these energies. This capture is at the level (+2/+1), 1.01 eV above the valence-band top and 0.60 eV below the conduction-band bottom. That isn't among the levels above, since the state at a charge of +1 misses being stable by 0.08 eV where it comes nearest. In that state the electron traps itself. 30% of its orbital is on one Sn, with 41% in all on four S nearby. The Sn's 5 bonds to S, of 2.42 to 2.88 Å, lengthen by between 0.04 and 0.16 Å. The Sn moves 0.25 Å relative to those neighbours.", "No run was made at a negative charge, since the search stops where PBEsol shows no level of the defect's own for more electrons, so such a state isn't ruled out.", "With the Fermi level at the valence-band top, the formation energy is 1.19 eV at a charge of +1. By these runs that charge is never stable."], "on_the_method": {"known_error": "This sort of defect wasn't checked systematically, but donors' levels deeper than 0.1 eV were 0.4 eV from measured ones on average, and anion vacancies' 0.6 eV; formation energies were 0.5 eV off for Schottky and Frenkel pairs, nearly all in halides, and a like calculation of neutral oxygen vacancies was 0.8 eV off."}}, "run_times": {"this_property": ["Our DFT code, r²SCAN single point (20 atoms, 24 k-points): 17 s on 4 vCPUs (AMD EPYC).", "Our DFT code, HSE06 single point with band energies (20 atoms, 32 k-points, bands at 4 k-points): 2.6 min on 32 vCPUs (AMD EPYC).", "Our DFT code, r²SCAN single point with band energies (20 atoms, 42 k-points, bands at 4 k-points): 23 s on 4 vCPUs (AMD EPYC).", "Our DFT code, r²SCAN DFPT Γ-point phonons, permittivity and Born charges with their ground state (20 atoms, 60 k-points, further k-points of its own for the field's response): 1.7 min on 16 vCPUs (AMD EPYC).", "pydefect, finite-size charge corrections, 14 runs: 2 to 6 s each on 4 vCPUs, summing to 37 s.", "Its runs, timed or not, include those on the perfect crystal, and any on an element, but not those behind its hull of competing phases."]}}